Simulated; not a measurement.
{"formula": "BaSnS2", "space_group": "Pmn2_1", "property": "refractive index and optical absorption", "method": {"name": "r²SCAN+rVV10 by independent particles, moved to HSE06's gap, without excitons, local fields, phonons or spin–orbit coupling", "program": "dft", "known_error": "In our tests on 54 crystals with direct gaps over 1.2 eV, it missed the refractive index measured below the gap by 3% on average, while Abbe numbers were about a quarter too high, and absorption near the edge was often only half the measured."}, "notes": ["The onsets share the error of HSE06's gap. In our tests on 150 semiconductors to which it gave 1 to 4 eV, HSE06 missed the measured gap by 0.3 eV on average, and was up to about 1 eV too narrow in ionic ones.", "Coordinates of k are in the reciprocal axes of the conventional cell."], "caution": "Some of these results are doubtful; see the notes after them.", "structure": {"cell": {"a": 4.239, "b": 11.808, "c": 4.549}, "sites": [["Ba", "2a", 0, 0.1425, 0], ["Sn", "2a", 0, 0.6285, 0.1316], ["S", "2a", 0, 0.3954, 0.2823], ["S", "2a", 0, 0.8749, 0.9914]], "relaxed_in": "r²SCAN+rVV10", "starting_structure": "a calculated one from the Open Quantum Materials Database"}, "values": {"refractive_index_at_long_wavelengths": 2.81, "electronic_permittivity": 7.89, "refractive_index_at_589_nm": 3.11, "refractive_index_at_589_nm_by_polarisation": {"along a": 3.48, "along b": 3.08, "along c": 2.73}, "birefringence_at_long_wavelengths": 0.114, "birefringence_at_589_nm": 0.751, "abbe_number": null, "onset_of_direct_absorption_at_1_per_μm_eV": 1.39, "onset_above_band_gap_eV": 0.01, "onset_of_direct_absorption_at_10_per_μm_eV": 2.39, "direct_absorption_at_589_nm_per_μm": 6.3, "efficiency_of_an_ideal_solar_cell_0.5_μm_thick_by_direct_absorption_percent": 32.8}, "ground_state": {"method": "r²SCAN+rVV10", "program": "dft", "energy_above_hull_meV_per_atom": 106, "magnetic_order": "none"}, "notes_on_the_results": {"notes": ["Every transition is moved up by 0.33 eV, which makes the least direct gap 1.38 eV, as in HSE06. That is also its band gap.", "The transition across r²SCAN+rVV10's least direct gap, at a point near k = (0, 0.48, 0.42), is allowed: its Kane energy 2|p|²/m is 1.12 eV, as a mean over polarisations (0.00 along a, 0.00 along b and 3.4 along c).", "Some polarisation reaches 1 per μm at 1.38 eV, and at 1.69 eV all of them do, a spread of 0.31 eV. By axis, it is first reached at 1.48 eV along a, 1.69 eV along b and 1.38 eV along c.", "Up to 8 eV, the mean ε₂, smoothed by 0.1 eV, has a peak of 11 at 4.4 eV.", "Light of 589 nm lies above the direct gap, so the index there is the real part of a complex one, which we haven't tested and which can change fast with the wavelength. The mean index rises by 0.1986 from 656 to 486 nm, for an Abbe number of 10.6, which doesn't count, since the crystal absorbs at or near those wavelengths.", "Sunlight (AM1.5G) offers 33.6 mA/cm² above the band gap of 1.38 eV, of which a film 500 nm thick on a mirror, with no reflection at its front, absorbs 32.9. With only the radiative loss of a perfect absorber with that gap, a film's efficiency would be 32.8%.", "The remaining notes are on the crystal's structure and ground state.", "The crystal lies 106 meV per atom above another structure of this formula, a measured one (COD 2106986) in space group P2_1/c.", "At its size, the gap in r²SCAN+rVV10 is typically 20 to 40% too narrow, by our tests, and can be under half the real one."]}, "run_times": {"this_property": ["HSE06 single point with band energies (8 atoms, 72 k-points, bands at 4 k-points): 28 s on 16 vCPUs (Intel Xeon).", "r²SCAN+rVV10 single point with independent-particle optics (8 atoms, 72 k-points, 87 bands, k·p interpolation between the k-points): 43 s on 4 vCPUs (AMD EPYC).", "r²SCAN+rVV10 single point with independent-particle optics (8 atoms, 72 k-points, 1 k-point for the optics, 24 empty bands): 22 s on 4 vCPUs (AMD EPYC).", "Together these used 12 vCPU-minutes."]}}